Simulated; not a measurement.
{"formula": "AgNbSe2", "space_group": "P6_3/mmc", "property": "plasma frequency and Fermi velocity", "method": {"name": "r²SCAN", "program": "The DFT code and BoltzTraP2 26.3.1", "known_error": "In our tests on 28 metals, its plasma frequencies missed the measured ones by 13% in the median and were mostly too high, most of all in the magnets Fe and FeSn, at 1.7 and 2.6 times the measured."}, "notes": ["BoltzTraP2 interpolated the bands from 665 irreducible k-points. The sums over the Fermi surface are at 300 K, without spin–orbit coupling. The plasma frequency is Drude's, unscreened. All electrons are taken to have one mean free path λ, which isn't calculated. Correlations that make electrons heavier are left out.", "The remaining notes are on the crystal's structure and ground state.", "r²SCAN puts Cu's and Ag's filled d levels too high, so such a compound's gap is typically 0.6 to 1.1 eV too narrow, and can close."], "caution": "Some of these results are doubtful; see the notes after them.", "values": {"plasma_frequency_eV": 1.31, "rms_fermi_velocity_1e5_m_per_s": 2.98, "resistivity_times_mean_free_path_1e-16_ohm_m2": 90.2, "lowest_plasma_frequency_eV": 1.24, "highest_plasma_frequency_eV": 1.34, "resistivity_times_mean_free_path_along_best_axis_1e-16_ohm_m2": 79.1, "resistivity_times_mean_free_path_along_worst_axis_1e-16_ohm_m2": 126}, "structure": {"cell": {"a": 3.484, "c": 16.585}, "sites": [["Ag", "2a", 0, 0, 0], ["Nb", "2c", "1/3", "2/3", 0.25], ["Se", "4e", 0, 0, 0.1512]], "relaxed_in": "r²SCAN", "starting_structure": "a calculated one from the Alexandria database"}, "ground_state": {"method": "r²SCAN", "program": "dft", "energy_above_hull_meV_per_atom": 57, "magnetic_order": "none"}, "notes_on_the_results": {"notes": ["The plasma frequency is 1.34 eV in the ab plane and 1.24 along c, with a root mean square of 1.31. On their own k-mesh, these sums have 0.16 states per eV and atom at the Fermi level.", "The resistivity times λ is 79.1 × 10⁻¹⁶ Ω m² in the ab plane and 126 along c, with a harmonic mean of 90.2.", "In this method it has few carriers, whose number rests on a slight overlap of the bands, so these figures are only rough."]}, "run_times": {"this_property": ["r²SCAN single point with band energies, 2 runs (8 atoms, 363 k-points): 11 s (bands at 42 k-points) and 21 s (bands at 120 k-points) on 4 vCPUs (AMD EPYC).", "r²SCAN single point with band energies, 5 runs (8 atoms, 363 k-points): from 9 s (bands at 280 k-points) to 16 s (bands at 320 k-points) on 16 vCPUs (AMD EPYC), summing to 67 s.", "BoltzTraP2, band interpolation and Boltzmann transport, 4 runs (8 atoms, 3 bands): from 3 s (42 irreducible k-points) to 6 s (665 irreducible k-points) on 4 vCPUs (AMD EPYC), summing to 15 s.", "Together these used 21 vCPU-minutes."]}}